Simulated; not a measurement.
{"material": "amorphous Si₅₅N₃₈O₇ at 2.349 g/cm³", "family": "covalent amorphous films", "design": {"base": "Si", "second": "N", "second_percent": 38, "third": "O", "third_percent": 7, "fourth": null, "fourth_percent": 0, "packing": 85}, "nominal_atomic_percent": {"N": 38.0, "O": 7.0, "Si": 55.0}, "method": "One cell of this glass, which learned potentials quenched from the melt and DFT then relaxed. One cell's values scatter about the glass's. Springs hindered gas molecules from forming while it was hot, and where there is Si they also hinder any O from bonding to C or H. The density is an input. So fast a quench leaves far more dangling bonds than a real film has, and the composition may really crystallise or unmix. VASP then calculated the cells in r²SCAN+rVV10 at one k-point, without spin. A cell counts as relaxed if no force is over 0.15 eV/Å. A learned potential proposes how the ions follow a strain or a field, and directions in which it slides are pinned. That can leave one cell's modulus a fifth too high. The moduli are Voigt's averages, an upper bound. Neighbours are counted within 0.4 Å of the sum of their covalent radii but not across four-membered rings, and their means are over the atoms other than hydrogen. The mean bond length averages each kind of bond's median, and leaves out bonds to hydrogen. The formation energy is from the elements' crystals and molecules, whose runs had their own cutoff and k-meshes, with no correction. The electrons' responses are plain r²SCAN's. The spectrum is of independent electrons on a finer mesh, with the empty bands raised by HSE06's shift. The index is at 633 nm, from ε∞ in a finite field, with that spectrum's dispersion. A defect's absorption can pull a cell's index below √ε∞.", "check_against_measurements": {"summary": "Against measurements on deposited films, at their measured densities, this method's mean error, and its root-mean-square error in a change, were: Young's modulus 15% high and 31% (9 cases, and 4 with no value); index 31% high and 76% (10 cases, and 7 with no value); dielectric constant κ 4% low and 23% (13 cases, and 1 with no value). Over amorphous materials of all sorts, they were 1% high and 2% for 50 bond lengths, and 1% high and 13% for 53 coordination numbers. The index did no better than predicting no change. No formation energy or thermal conductivity was compared.", "properties": {"Young's modulus": {"bar": "missed, with an error in a change of 31%, against a bar of 22% and 143% for predicting no change", "least_change_taken_as_resolved": "37%"}, "dielectric constant κ": {"bar": "missed, with an error in a change of 23%, against a bar of 15% and 40% for predicting no change", "least_change_taken_as_resolved": "27%"}, "mean bond length": {"bar": "missed, with an error in a change of 2.7% among films, against a bar of 2% and 22% for predicting no change", "least_change_taken_as_resolved": "4%"}, "mean coordination number": {"bar": "missed, with an error in a change of 13% (15% among films), against a bar of 10% and 69% for predicting no change", "least_change_taken_as_resolved": "17%"}}, "failed": {"refractive index": "an error in a change of 76%, against a bar of 3.5% and 18% for predicting no change"}}, "atoms_in_the_cell": {"N": 38, "O": 7, "Si": 55}, "density_g_per_cm3": 2.349, "youngs_modulus_gpa": 151.791, "mean_coordination": 3.4, "mean_bond_length_angstrom": 1.909, "formation_energy_ev_per_atom": -0.877, "pressure_gpa": -6.386, "bulk_modulus_gpa": 81.936, "shear_modulus_gpa": 63.711, "hse06_gap_between_levels_at_gamma_ev": 0.496, "failures": ["It gave no response to a field. The electrons didn't reach self-consistency."], "structure_from_the_learned_potential": {"cubic_cell_side_angstrom": 11.566, "positions_angstrom": {"N": [[3.844, 7.594, 5.949], [9.346, 4.228, 8.086], [6.226, 6.355, 5.31], [4.493, 1.919, 3.354], [2.231, 9.074, 4.18], [3.414, 9.076, 8.35], [0.548, 7.252, 1.159], [2.174, 0.457, 3.944], [2.289, 4.749, 10.514], [5.454, 4.873, 7.49], [2.105, 2.027, 6.302], [3.661, 3.374, 1.095], [5.752, 7.639, 7.861], [3.308, 0.511, 1.154], [2.352, 10.583, 10.422], [4.382, 10.6, 3.25], [7.993, 3.673, 10.748], [0.738, 9.206, 8.356], [2.486, 1.887, 10.468], [0.991, 0.483, 8.393], [2.356, 6.287, 3.792], [3.697, 0.51, 8.297], [4.743, 4.853, 3.255], [3.601, 10.679, 5.967], [2.231, 7.776, 10.54], [3.407, 3.336, 8.352], [3.345, 6.214, 1.106], [4.564, 7.742, 3.305], [5.08, 2.27, 6.305], [5.461, 1.757, 11.119], [0.636, 3.186, 8.559], [2.931, 9.117, 1.315], [1.161, 7.034, 6.186], [6.786, 2.89, 8.677], [4.96, 4.49, 10.408], [0.538, 10.589, 5.905], [3.358, 6.24, 8.556], [2.217, 3.431, 3.64]], "O": [[4.92, 10.538, 11.366], [10.95, 1.838, 6.49], [10.222, 10.891, 7.925], [9.237, 1.662, 9.003], [10.266, 5.017, 0.934], [8.148, 0.372, 6.872], [7.779, 5.635, 1.183]], "Si": [[3.744, 1.895, 0.163], [5.552, 1.555, 4.741], [4.3, 4.77, 8.717], [0.746, 1.895, 7.399], [2.034, 6.269, 9.679], [8.462, 3.114, 9.092], [7.277, 11.323, 1.931], [9.829, 6.99, 3.659], [0.158, 7.814, 7.401], [3.622, 1.996, 7.242], [6.222, 3.221, 10.361], [3.807, 6.248, 2.821], [10.17, 9.259, 3.06], [9.193, 6.748, 9.981], [8.803, 5.047, 0.041], [0.148, 5.552, 5.838], [2.107, 3.309, 9.524], [7.696, 6.463, 2.625], [9.834, 7.038, 6.097], [4.993, 10.873, 4.903], [7.798, 1.158, 3.807], [2.238, 7.589, 0.681], [1.242, 4.93, 3.714], [11.371, 6.362, 9.144], [10.989, 8.669, 0.961], [5.275, 7.727, 4.936], [11.124, 4.445, 7.978], [2.352, 7.522, 5.052], [8.447, 11.147, 5.418], [8.912, 0.207, 8.32], [10.841, 1.695, 4.764], [4.126, 10.507, 7.623], [4.021, 7.598, 7.683], [0.247, 10.689, 7.653], [10.699, 10.892, 4.8], [2.123, 9.137, 9.472], [8.948, 8.842, 11.123], [6.77, 9.513, 5.522], [8.097, 9.057, 1.842], [3.52, 9.127, 2.973], [6.157, 0.099, 11.34], [2.378, 0.47, 9.454], [1.669, 2.033, 4.583], [8.62, 5.865, 7.786], [6.24, 3.377, 7.05], [11.29, 5.865, 1.984], [7.59, 10.42, 9.711], [6.337, 5.064, 4.147], [3.554, 0.51, 2.867], [3.652, 4.77, 0.067], [6.283, 9.377, 7.831], [2.093, 10.603, 5.055], [3.347, 10.523, 0.306], [6.422, 6.217, 7.057], [3.821, 3.422, 2.858]]}}, "structure_relaxed_by_dft": {"cubic_cell_side_angstrom": 11.566, "positions_angstrom": {"N": [[3.856, 7.605, 5.946], [9.336, 4.213, 8.101], [6.208, 6.33, 5.336], [4.486, 1.923, 3.341], [2.244, 9.07, 4.185], [3.407, 9.068, 8.355], [0.536, 7.269, 1.169], [2.185, 0.459, 3.955], [2.273, 4.745, 10.516], [5.452, 4.875, 7.507], [2.098, 2.013, 6.313], [3.644, 3.377, 1.093], [5.75, 7.635, 7.869], [3.303, 0.509, 1.153], [2.34, 10.576, 10.427], [4.369, 10.598, 3.266], [7.99, 3.688, 10.74], [0.735, 9.194, 8.343], [2.478, 1.882, 10.471], [0.985, 0.476, 8.398], [2.375, 6.286, 3.786], [3.693, 0.508, 8.306], [4.748, 4.845, 3.244], [3.611, 10.69, 5.977], [2.198, 7.766, 10.535], [3.399, 3.328, 8.355], [3.334, 6.214, 1.1], [4.576, 7.747, 3.304], [5.076, 2.263, 6.292], [5.44, 1.768, 11.107], [0.628, 3.177, 8.574], [2.939, 9.112, 1.307], [1.203, 7.02, 6.196], [6.775, 2.878, 8.686], [4.944, 4.49, 10.403], [0.552, 10.593, 5.908], [3.338, 6.237, 8.555], [2.216, 3.43, 3.66]], "O": [[4.909, 10.562, 11.348], [10.938, 1.856, 6.504], [10.22, 10.876, 7.911], [9.227, 1.646, 8.994], [10.278, 5.009, 0.906], [8.157, 0.372, 6.849], [7.769, 5.612, 1.178]], "Si": [[3.734, 1.898, 0.164], [5.555, 1.559, 4.712], [4.282, 4.769, 8.721], [0.74, 1.885, 7.408], [2.008, 6.258, 9.67], [8.452, 3.098, 9.1], [7.394, 11.428, 1.822], [9.848, 6.964, 3.63], [0.156, 7.807, 7.371], [3.615, 1.985, 7.245], [6.209, 3.224, 10.36], [3.82, 6.254, 2.812], [10.161, 9.267, 3.098], [9.228, 6.766, 10.002], [8.807, 5.047, 0.031], [0.18, 5.535, 5.855], [2.093, 3.302, 9.533], [7.735, 6.446, 2.617], [9.862, 6.972, 6.073], [5.002, 10.884, 4.907], [7.816, 1.156, 3.796], [2.236, 7.587, 0.676], [1.252, 4.934, 3.715], [11.363, 6.359, 9.112], [11.032, 8.701, 1.004], [5.285, 7.723, 4.941], [11.118, 4.422, 7.957], [2.368, 7.518, 5.046], [8.442, 11.124, 5.404], [8.9, 0.184, 8.312], [10.799, 1.723, 4.779], [4.131, 10.507, 7.633], [4.01, 7.592, 7.682], [0.246, 10.683, 7.65], [10.716, 10.889, 4.8], [2.112, 9.134, 9.471], [8.994, 8.889, 11.14], [6.745, 9.504, 5.529], [8.111, 9.227, 1.887], [3.53, 9.129, 2.971], [6.153, 0.121, 11.346], [2.369, 0.462, 9.46], [1.646, 2.021, 4.593], [8.638, 5.87, 7.815], [6.196, 3.367, 7.083], [11.286, 5.851, 1.987], [7.563, 10.408, 9.706], [6.335, 5.096, 4.119], [3.555, 0.505, 2.867], [3.643, 4.771, 0.065], [6.278, 9.365, 7.835], [2.114, 10.603, 5.052], [3.344, 10.523, 0.305], [6.43, 6.214, 7.084], [3.806, 3.419, 2.853]]}}, "run_times": ["melt and quenches on learned NEPs in LAMMPS, and an anneal on PET-MAD-S 1.6, 6 runs (100 atoms): 2,202 to 4,108 s each on 4 vCPUs (AMD EPYC, Intel Xeon).", "r²SCAN+rVV10 relaxation in VASP, 6 runs (100 atoms): 453 to 861 s each on 16 vCPUs (AMD EPYC, Intel Xeon).", "r²SCAN response to a field in VASP, 3 runs (100 atoms): 1,033 to 2,479 s each on 16 vCPUs (AMD EPYC, Intel Xeon).", "r²SCAN response to a field in VASP (again, by damped steps, as the Born charges had missed their sum rule), 3 runs (100 atoms): 3,086 to 4,897 s each on 16 vCPUs (AMD EPYC, Intel Xeon).", "r²SCAN+rVV10 force constants in VASP, 3 runs (100 atoms): 529 to 1,440 s each on 16 vCPUs (AMD EPYC).", "r²SCAN+rVV10 elastic constants in VASP, 6 runs (100 atoms): 1,012 to 2,833 s each on 16 vCPUs (AMD EPYC).", "HSE06 levels in VASP, 4 runs (100 atoms): 105 to 225 s each on 16 vCPUs (AMD EPYC, Intel Xeon).", "r²SCAN optical spectrum in VASP, 4 runs (100 atoms): 471 to 912 s each on 16 vCPUs (AMD EPYC, Intel Xeon).", "r²SCAN response to a field in VASP, with no result: 2,130 s on 16 vCPUs (AMD EPYC)."]}